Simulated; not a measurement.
{"formula": "AgTeO4", "space_group": "P2/m", "property": "electric field gradients and quadrupole couplings", "method": {"name": "r²SCAN+rVV10", "program": "dft", "known_error": "In our tests on 74 crystals, none a known magnet or with a U, 83 quadrupole couplings lay typically 10% from the measured ones, but small ones can be far off, and in four salts with nearly degenerate d orbitals Fe's Mössbauer splittings were mostly 1.6 to 3 times too large."}, "notes": ["The gradients are for atoms at rest. Vzz is the tensor's principal value of largest size. A coupling is the size of eQVzz/h, for the isotope's tabulated quadrupole moment Q (Stone, IAEA, INDC(NDS)-0833, 2021). A site's number counts its element's sites in the structure's order.", "Spin–orbit coupling is left out, which can move the gradients at and beside Te. In our tests it moved some heavy elements' by next to nothing, and Bi's in Bi₂Se₃ by over half.", "The gradients are those of the magnetic state, whose order, uneven filling of the orbitals or slight distortion can give a site a gradient or an asymmetry that the structure's symmetry forbids. Where it makes a site's atoms differ, the largest is given. An NQR line leaves out the hyperfine field of that order, which would split it.", "The remaining notes are on the crystal's structure and ground state.", "A non-collinear magnetic order, of which none was calculated, may be lower.", "Without a U, the gap in r²SCAN+rVV10 of a compound with moments on an open d shell can be several times too narrow.", "r²SCAN+rVV10 can choose the wrong magnetic order, or give one to a crystal that really has none."], "caution": "Some of these results are doubtful; see the notes after them.", "structure": {"cell": {"a": 5.078, "b": 3.079, "c": 5.085, "beta": 99.51}, "sites": [["Ag", "1a", 0, 0, 0], ["Te", "1h", 0.5, 0.5, 0.5], ["O", "2m", 0.3636, 0, 0.6888], ["O", "2n", 0.1797, 0.5, 0.2487]], "relaxed_in": "r²SCAN+rVV10", "starting_structure": "a guess, made by putting other elements into another crystal's structure, and relaxing or resizing it with learned potentials"}, "values": {"sites": {"Ag": {"Vzz_1e21_V_per_m2": -9.45, "asymmetry": 0.37}, "Te": {"Vzz_1e21_V_per_m2": -14.2, "asymmetry": 0.92}, "O1": {"Vzz_1e21_V_per_m2": -13.3, "asymmetry": 0.98, "isotope": "17O", "quadrupole_coupling_size_MHz": 8.25, "highest_NQR_line_MHz": 2.19}, "O2": {"Vzz_1e21_V_per_m2": 12.9, "asymmetry": 0.98, "isotope": "17O", "quadrupole_coupling_size_MHz": 7.97, "highest_NQR_line_MHz": 2.11}}}, "ground_state": {"method": "r²SCAN+rVV10", "program": "dft", "energy_above_hull_meV_per_atom": 95, "magnetic_order": "antiferromagnetic"}, "notes_on_the_results": {"notes": ["By Löwdin's projections, O1's p orbital along the axis of Vzz holds 1.88 electrons, and the two across it 1.56 each on average; O2's p orbital along the axis of Vzz holds 1.47 electrons, and the two across it 1.79 each on average. These counts move charge from anions to cations, so they compare only between sites with like neighbours, and to about 0.03 electron. In our tests such counts followed large changes of a gradient, but not always those of about 10%.", "Where the asymmetry is near 1, Vzz's sign and axis say little.", "The remaining notes are on the crystal's structure and ground state.", "The crystal's relaxation began in space group Cmmm with 6 atoms in the primitive cell, and didn't keep that symmetry.", "The crystal lies 95 meV per atom above another structure of this formula, one built by analogy with a form of AgNpO₄, in space group P2_1/c."]}, "run_times": {"this_property": ["r²SCAN+rVV10 single point with electric field gradients (12 atoms, 256 k-points, spin-polarised): 32 s on 16 vCPUs (Intel Xeon).", "r²SCAN+rVV10 single point (12 atoms, 256 k-points, spin-polarised): 33 s on 16 vCPUs (Intel Xeon).", "Together these used 17 vCPU-minutes."]}}